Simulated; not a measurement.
{"formula": "KEuGeS4", "space_group": "P2_1", "property": "Bader charges", "method": {"name": "r²SCAN+rVV10, with Bader's analysis of the density", "program": "our DFT code", "known_error": "In our tests on over 100 crystals, our DFT code's and VASP's mean charges of an element differed by 0.01 e in the median, and by about 0.3 e at most, in perchlorates, where our DFT code's match a calculation with all the electrons."}, "notes": ["A Bader charge is not an oxidation state: in a salt it's usually smaller, and in an alloy it also counts how the atoms share the space.", "Our own script averages the atoms' charges, and gives any maximum of the density on a bond between two like atoms of a non-metal or metalloid to those atoms.", "Electrons between the atoms, as in an electride, count as an atom's unless the density has a maximum there.", "The remaining notes are on the crystal's structure and ground state.", "r²SCAN can make the volume of a compound of divalent Eu 5% too small. It also binds trivalent Eu too weakly, by about 0.6 eV for each Eu atom beyond its usual error, in our test against measurement."], "caution": "The crystal's structure or ground state is in some doubt; see the notes after the results.", "values": {"mean_charges_e": {"K": 0.85, "Eu": 1.79, "Ge": 1.4, "S": -1.01}, "mean_basin_volumes_Å3": {"K": 21.6, "Eu": 18.0, "Ge": 12.2, "S": 31.8}}, "structure": {"cell": {"a": 6.617, "b": 6.665, "c": 8.521, "beta": 107.71}, "sites": [["K", "2a", 0.2358, 0, 0.4363], ["Eu", "2a", 0.2658, 0.9743, 0.9426], ["Ge", "2a", 0.2807, 0.5188, 0.1831], ["S", "2a", 0.0742, 0.5728, 0.9283], ["S", "2a", 0.0842, 0.5246, 0.3478], ["S", "2a", 0.4739, 0.2568, 0.7704], ["S", "2a", 0.4785, 0.2459, 0.212]], "relaxed_in": "r²SCAN+rVV10", "starting_structure": "a measured one from the Crystallography Open Database"}, "ground_state": {"method": "r²SCAN+rVV10", "program": "our DFT code", "energy_above_hull_meV_per_atom": 18, "magnetic_order": "ferromagnetic", "kind_of_order_is_decided_in_this_method": false}, "notes_on_the_results": {"notes": ["The remaining notes are on the crystal's structure and ground state.", "Its Eu has a moment of about 6 μB, which marks it as trivalent, or nearly so. The real trivalent ion has no moment in its ground state, since its orbital moment, which is left out here, cancels its spin. r²SCAN+rVV10 also puts its one empty majority-spin 4f level at or just above the Fermi level, which closes any real gap or makes it far too narrow.", "The magnetic order is undecided, since the lowest states are too close to rank with confidence.", "r²SCAN puts europium's filled 4f states too high, which often closes a gap, and then makes its magnetic order unreliable. In that functional the crystal's electrons nearly fill whole bands, so the real one may well be a semiconductor.", "r²SCAN+rVV10 can choose the wrong magnetic order in a metal."]}, "run_times": {"this_property": ["Our DFT code, r²SCAN+rVV10 single point with Bader charges (14 atoms, 240 k-points, spin-polarised): 2.7 min on 16 vCPUs (AMD EPYC)."]}}